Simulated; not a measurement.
{"formula": "Ca4BiI5", "space_group": "C2/m", "property": "refractive index and optical absorption", "method": {"name": "r²SCAN+rVV10 by independent particles, moved to HSE06's gap, without excitons, local fields, phonons or spin–orbit coupling", "program": "dft", "known_error": "In our tests on 54 crystals with direct gaps over 1.2 eV, it missed the refractive index measured below the gap by 3% on average, while Abbe numbers were about a quarter too high, and absorption near the edge was often only half the measured."}, "notes": ["If p, d or f levels of Bi and I form a band edge, spin–orbit coupling mixes them, which can brighten a weak or forbidden transition, though not one that parity forbids, and can shrink the spread between polarisations.", "The onsets share the error of HSE06's gap. In our tests on 56 compounds of Tl, Pb or Bi, HSE06 without spin–orbit coupling missed the measured gap by 0.5 eV on average, and was usually too wide.", "Coordinates of k are in the reciprocal axes of the conventional cell.", "The remaining notes are on the crystal's structure and ground state.", "Without spin–orbit coupling, the gap in r²SCAN+rVV10 of a compound of Pb, Bi or Po can be far wider than the real one, as it is in PbTe and Bi₂Te₃.", "With spin–orbit coupling a gap in r²SCAN+rVV10 is usually too narrow, so it needn't be nearer the real one than the gap without."], "caution": "Some of these results are doubtful; see the notes after them.", "structure": {"cell": {"a": 19.594, "b": 4.524, "c": 8.924, "beta": 104.22}, "sites": [["Ca", "4i", 0.163, 0, 0.0968], ["Ca", "4i", 0.4958, 0, 0.7586], ["Bi", "2a", 0, 0, 0], ["I", "2c", 0, 0, 0.5], ["I", "4i", 0.331, 0, 0.158], ["I", "4i", 0.3293, 0, 0.6577]], "relaxed_in": "r²SCAN+rVV10", "starting_structure": "a calculated one from the Alexandria database"}, "values": {"refractive_index_at_long_wavelengths": 2.18, "electronic_permittivity": 4.76, "refractive_index_at_589_nm": 2.38, "refractive_index_at_589_nm_by_polarisation": {"at 47° from c": 2.32, "at 33° from a": 2.34, "along b": 2.49}, "birefringence_at_long_wavelengths": 0.04, "birefringence_at_589_nm": 0.171, "abbe_number": null, "onset_of_direct_absorption_at_1_per_μm_eV": 2.02, "onset_above_band_gap_eV": 0.06, "onset_of_direct_absorption_at_10_per_μm_eV": 3.18, "direct_absorption_at_589_nm_per_μm": 2.3, "efficiency_of_an_ideal_solar_cell_0.5_μm_thick_by_direct_absorption_percent": 19.9}, "ground_state": {"method": "r²SCAN+rVV10", "program": "dft", "energy_above_hull_meV_per_atom": 6, "magnetic_order": "none"}, "notes_on_the_results": {"notes": ["Every transition is moved up by 0.38 eV, which makes the least direct gap 2.01 eV, as in HSE06. The band gap in HSE06 is 1.96 eV, and without phonons nothing is absorbed between the two.", "The transition across r²SCAN+rVV10's least direct gap, at the zone-boundary point k = (1, 0, 0), is weak: its Kane energy 2|p|²/m is 0.79 eV, as a mean over polarisations. The first transition at that point whose mean Kane energy is 1 eV or more lies 1.86 eV higher.", "Some polarisation reaches 1 per μm at 2.01 eV, and at 2.84 eV all of them do, a spread of 0.83 eV. The first polarisation lies along b and the last perpendicular to the bc plane, 90° apart.", "Up to 9 eV, the mean ε₂, smoothed by 0.1 eV, has peaks of 5.1 at 5.6 eV and 6.7 at 7.0 eV.", "Light of 589 nm lies above the direct gap, so the index there is the real part of a complex one, which we haven't tested and which can change fast with the wavelength. The mean index rises by 0.0938 from 656 to 486 nm, for an Abbe number of 14.7, which doesn't count, since the crystal absorbs at or near those wavelengths.", "Sunlight (AM1.5G) offers 15.4 mA/cm² above the band gap of 1.96 eV, of which a film 500 nm thick on a mirror, with no reflection at its front, absorbs 13.0. With only the radiative loss of a perfect absorber with that gap, a film's efficiency would be 19.9%.", "Spin–orbit coupling, which is left out, narrows the least direct gap by 0.25 eV, and may move the onsets by as much. The absorption at 589 nm could then be much stronger."]}, "run_times": {"this_property": ["HSE06 single point with band energies (10 atoms, 30 k-points, bands at 5 k-points): 27 s on 16 vCPUs (Intel Xeon).", "r²SCAN+rVV10 single point with independent-particle optics (10 atoms, 48 k-points, 155 bands, k·p interpolation between the k-points): 68 s on 4 vCPUs (AMD EPYC).", "r²SCAN+rVV10 single point with independent-particle optics (10 atoms, 48 k-points, 1 k-point for the optics, 42 empty bands): 30 s on 4 vCPUs (AMD EPYC).", "Together these used 14 vCPU-minutes."]}}